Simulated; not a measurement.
{"formula": "Tl2Cu(SO4)2·6H2O", "space_group": "P2_1/c", "property": "orbital make-up of the electronic states", "method": {"name": "r²SCAN+U (U = 3 eV on Cu), with Löwdin's projections of the states", "program": "our DFT code", "known_error": "In our tests on eleven compounds of Cr to Ni, VASP's U, which acts on other orbitals than our DFT code's, gave the d states 1 to 9 points more of the valence edge, in one made the lowest empty state another band's, and moved the d states' centre up by up to 0.4 eV and the anion's p down by up to 0.6 in the five where those were compared, while another choice of orbitals often changes a share by 10 to 60% of itself."}, "notes": ["Our DFT code projects the states on free atoms' orbitals, made orthogonal by Löwdin's method, and our own script averages over energy, so counts and shares are approximate.", "A shell's centre is the mean energy of the middle 80% of its filled states, over all its element's atoms, and its marks are the means around their 10% and 90% points. Its count includes its share of the bonds, so a formally empty shell has one too.", "What a shell has below the lowest energy that is counted, as in the 2s bands of N, O and F, is left out, so its count can be short.", "Energies are from the valence-band top, and states are counted down to −12 eV, or −17 for Tl 6s. A shell may have gaps between its marks, so its centre is a mean and needn't be a level. Weight in a distant band can pull a mark far out, and the centre too.", "The U lowers the filled states of the shell that it acts on and raises the empty ones, so these figures depend on its size.", "The shares of the highest filled and the lowest empty state are means over any states that are degenerate with them. Those within 0.3 eV can differ, since a flatter band nearby can outweigh that state.", "The rest of the states lies in shells that aren't named, such as most elements' outer s, or in no orbital, as between the atoms. Most metals' empty p shells aren't projected on, so their neighbours' counts and shares take in part of that weight.", "These states are calculated without spin–orbit coupling, which would split Tl 6p.", "The remaining notes are on the crystal's structure and ground state.", "In our tests on ten oxides and oxychlorides of divalent Cu, the gap in r²SCAN with a U missed measured ones by 0.4 eV on average, and was from 1.0 too narrow to 0.4 too wide.", "r²SCAN+U can choose the wrong magnetic order, or give one to a crystal that really has none.", "Where Cu is beyond divalent, the gap and the moments can be false: r²SCAN with a U gave both to LaCuO₃, whose films are paramagnetic metals (Wang et al., arXiv:2504.07369, 2025)."], "caution": "The crystal's structure or ground state is in some doubt; see the notes after the results.", "structure": {"cell": {"a": 6.201, "b": 12.273, "c": 9.2, "beta": 105.25}, "sites": [["Tl", "4e", 0.3471, 0.1476, 0.6237], ["Cu", "2a", 0, 0, 0], ["H", "4e", 0.0012, 0.6929, 0.6687], ["H", "4e", 0.0746, 0.602, 0.7902], ["H", "4e", 0.0853, 0.1226, 0.2345], ["H", "4e", 0.3108, 0.6412, 0.5326], ["H", "4e", 0.3159, 0.0905, 0.1996], ["H", "4e", 0.3277, 0.5596, 0.404], ["S", "4e", 0.2705, 0.6356, 0.1077], ["O", "4e", 0.0317, 0.1181, 0.8069], ["O", "4e", 0.0513, 0.6674, 0.1322], ["O", "4e", 0.1586, 0.1101, 0.1534], ["O", "4e", 0.2378, 0.569, 0.9699], ["O", "4e", 0.2884, 0.5643, 0.501], ["O", "4e", 0.3977, 0.5691, 0.2382], ["O", "4e", 0.4021, 0.7346, 0.0967]], "relaxed_in": "r²SCAN+U (U = 3 eV on Cu)", "starting_structure": "a measured one from the Crystallography Open Database"}, "values": {"filled_shells": {"Tl 6s": {"electrons_per_atom": 2.0, "centre_eV": -2.24, "lower_mark_eV": -4.2, "upper_mark_eV": -0.3}, "Tl 6p": {"electrons_per_atom": 0.4, "centre_eV": -2.95, "lower_mark_eV": -7.3, "upper_mark_eV": -0.8}, "Cu 3d": {"electrons_per_atom": 9.2, "centre_eV": -3.06, "lower_mark_eV": -5.4, "upper_mark_eV": -1.1}, "H 1s": {"electrons_per_atom": 0.4, "centre_eV": -7.22, "lower_mark_eV": -8.6, "upper_mark_eV": -4.3}, "S 3p": {"electrons_per_atom": 1.2, "centre_eV": -5.99, "lower_mark_eV": -7.4, "upper_mark_eV": -4.2}, "O 2p": {"electrons_per_atom": 4.9, "centre_eV": -3.38, "lower_mark_eV": -7.4, "upper_mark_eV": -0.6}}, "shares_within_0.3_eV_of_the_valence_band_top_percent": {"O 2p": 69, "Tl 6s": 17, "Cu 3d": 11, "Tl 6p": 1, "the rest": 2}, "shares_within_0.3_eV_of_the_conduction_band_bottom_percent": {"Cu 3d": 74, "O 2p": 20, "the rest": 5}, "shares_of_the_highest_filled_state_percent": {"O 2p": 62, "Cu 3d": 20, "Tl 6s": 15, "Tl 6p": 1, "the rest": 2}, "shares_of_the_lowest_empty_state_percent": {"Cu 3d": 75, "O 2p": 19, "the rest": 5}, "other_spins_edge_below_the_valence_band_top_eV": 0.11, "other_spins_edge_above_the_conduction_band_bottom_eV": 2.43, "top_and_bottom_have_opposite_spins": false}, "ground_state": {"method": "r²SCAN+U", "program": "our DFT code", "energy_above_hull_meV_per_atom": 0, "magnetic_order": "ferromagnetic", "kind_of_order_is_decided_in_this_method": false}, "notes_on_the_results": {"notes": ["The remaining notes are on the crystal's structure and ground state.", "The magnetic order is undecided, since the lowest states are too close to rank with confidence.", "The electrons with a U may settle in several states, and this is the lowest that a search found in this cell."]}, "run_times": {"this_property": ["Our DFT code, r²SCAN+U single point with density of states (62 atoms, 45 k-points, 350-point k-mesh for the density of states, spin-polarised): 8.0 min on 16 vCPUs (Intel Xeon)."]}}